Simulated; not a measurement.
{"formula": "CrPd6Cu", "space_group": "P4/mmm", "property": "electric field gradients and quadrupole couplings", "method": {"name": "r²SCAN", "program": "our DFT code", "known_error": "In our tests on 74 crystals, none a known magnet or with a U, 83 quadrupole couplings lay typically 10% from the measured ones, but small ones can be far off, and in four salts with nearly degenerate d orbitals Fe's Mössbauer splittings were mostly 1.6 to 3 times too large."}, "notes": ["The gradients are for atoms at rest. Vzz is the tensor's principal value of largest size. A coupling is the size of eQVzz/h, for the isotope's tabulated quadrupole moment Q (Stone, IAEA, INDC(NDS)-0833, 2021). A site's number counts its element's sites in the structure's order.", "The gradients are those of the magnetic state, whose order, uneven filling of the orbitals or slight distortion can give a site a gradient or an asymmetry that the structure's symmetry forbids. Where it makes a site's atoms differ, the largest is given. An NQR line leaves out the hyperfine field of that order, which would split it.", "The remaining notes are on the crystal's structure and ground state.", "r²SCAN puts the magnetic metals Cr, Fe and Co too low in energy beside many of their compounds, so one that has been made can seem unstable, most of all where that element is among its competing phases.", "r²SCAN can give a metal moments that are too large, or that the real one lacks, and can choose the wrong order."], "caution": "Some of these results are doubtful; see the notes after them.", "structure": {"cell": {"a": 3.868, "c": 7.72}, "sites": [["Cr", "1a", 0, 0, 0], ["Pd", "1c", 0.5, 0.5, 0], ["Pd", "1d", 0.5, 0.5, 0.5], ["Pd", "4i", 0, 0.5, 0.2515], ["Cu", "1b", 0, 0, 0.5]], "relaxed_in": "r²SCAN", "starting_structure": "a calculated one from the Alexandria database"}, "values": {"sites": {"Cr": {"Vzz_1e21_V_per_m2": 1.2, "asymmetry": 0.0, "isotope": "53Cr", "quadrupole_coupling_size_MHz": 4.35, "highest_NQR_line_MHz": 2.18}, "Pd1": {"Vzz_1e21_V_per_m2": -3.42, "asymmetry": 0.0, "isotope": "105Pd", "quadrupole_coupling_size_MHz": 54.6, "highest_NQR_line_MHz": 16.4}, "Pd2": {"Vzz_1e21_V_per_m2": 0.79, "asymmetry": 0.0, "isotope": "105Pd", "quadrupole_coupling_size_MHz": 12.6, "highest_NQR_line_MHz": 3.79}, "Pd3": {"Vzz_1e21_V_per_m2": -1.37, "asymmetry": 0.14, "isotope": "105Pd", "quadrupole_coupling_size_MHz": 21.9, "highest_NQR_line_MHz": 6.53}, "Cu": {"Vzz_1e21_V_per_m2": 0.27, "asymmetry": 0.0, "Vzz_axis": "along c", "isotope": "63Cu", "quadrupole_coupling_size_MHz": 1.42, "highest_NQR_line_MHz": 0.711}}}, "ground_state": {"method": "r²SCAN", "program": "our DFT code", "energy_above_hull_meV_per_atom": 5, "magnetic_order": "antiferromagnetic"}, "notes_on_the_results": {"notes": ["At Cu, a coarser mesh of k-points changes the gradient by 10%.", "By Löwdin's projections, Cu's d orbitals hold 9.78 electrons, and dxy + dx²−y² − (dxz + dyz)/2 − dz² is 0.00, with z along the axis of Vzz. These counts move charge from anions to cations, so they compare only between sites with like neighbours, and to about 0.03 electron. A positive imbalance makes Vzz more positive, but uneven p orbitals, which aren't counted, often outweigh it.", "The gradient at Pd1, Pd2 and Pd3 is what is left of large parts that cancel. In our repeats of gradients over 0.3 × 10²¹ V/m² that passed our other checks, our DFT code's and VASP's sizes differed by over a quarter at 3 of 36 sites of Pd and 12 of 55 of Pt.", "At Cr, Pd1, Pd2 and Pd3, a coarser mesh of k-points may change the gradient by up to a quarter, or by 0.04 × 10²¹ V/m² where it is small."]}, "run_times": {"this_property": ["Our DFT code, r²SCAN single point with electric field gradients, 2 runs (16 atoms, spin-polarised): 19 s (392 k-points) and 39 s (864 k-points) on 16 vCPUs (AMD EPYC).", "Our DFT code, r²SCAN single point (16 atoms, 392 k-points, spin-polarised): 27 s on 16 vCPUs (AMD EPYC).", "Together these used 23 vCPU-minutes."]}}